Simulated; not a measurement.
{"formula": "Li3SrMnN3", "space_group": "R-3", "property": "electronic permittivity and Born charges", "method": {"name": "HSE06 perturbation theory, with the ions held, on the structure from r²SCAN, in its magnetic order", "program": "dft", "known_error": "In our tests of HSE06 on 15 magnetic insulators, beside four in which it gave no value or didn't finish, the electronic permittivity was typically 6% from the measured one, and no crystal's mean error was much over 10%, except in two compounds of Eu, whose values were 20 and 51% too high."}, "notes": ["The indices and the reflectance, at normal incidence, hold well below the gap and above the vibrations, and the polarisability is by Clausius and Mossotti's relation. A single permittivity is a mean over directions, and the single index and the reflectance follow from the mean electronic permittivity. The principal indices are listed lowest first, and the birefringence is their spread.", "Tensors have x along a and y in the plane of a and b, and a Born tensor is that of the atom at its site's listed position, with a row for each direction of the field.", "The structure's stability wasn't tested in HSE06.", "The remaining notes are on the crystal's structure and ground state.", "r²SCAN can choose the wrong magnetic order, or give one to a crystal that really has none."], "caution": "Some of these results are doubtful; see the notes after them.", "structure": {"cell": {"a": 5.822, "c": 18.981}, "sites": [["Li", "18f", 0.0256, 0.3933, 0.3691], ["Sr", "6c", 0, 0, 0.1625], ["Mn", "6c", 0, 0, 0.4335], ["N", "18f", 0.0052, 0.2945, 0.5903]], "relaxed_in": "r²SCAN", "starting_structure": "a measured one from the Crystallography Open Database"}, "values": {"electronic_permittivity": 5.38, "refractive_index": 2.32, "principal_refractive_indices": [2.196, 2.38, 2.38], "birefringence": 0.185, "reflectance_below_the_gap": 0.158, "electronic_polarisability_Å3_per_formula_unit": 13.2, "electronic_permittivity_tensor": [[5.67, 0, 0], [0, 5.67, 0], [0, 0, 4.82]], "born_charges_e": [{"site": "Li", "mean": 1.04, "tensor": [[0.73, -0.38, -0.16], [-0.42, 1.2, -0.24], [-0.05, -0.07, 1.18]]}, {"site": "Sr", "mean": 2.45, "tensor": [[2.79, -0.05, 0], [0.05, 2.79, 0], [0, 0, 1.77]]}, {"site": "Mn", "mean": 2.01, "tensor": [[2.82, 0.07, 0], [-0.07, 2.82, 0], [0, 0, 0.39]]}, {"site": "N", "mean": -2.52, "tensor": [[-2.32, 0.98, 0.25], [1.02, -3.36, -0.42], [0.23, -0.34, -1.9]]}]}, "ground_state": {"method": "r²SCAN", "program": "dft", "energy_above_hull_meV_per_atom": 0, "magnetic_order": "antiferromagnetic"}, "notes_on_the_results": {"notes": ["Where the gap without exact exchange is narrow or closed, as it is here, HSE06's electronic permittivity can be far off.", "The remaining notes are on the crystal's structure and ground state.", "Without a U, the gap in r²SCAN of a compound with moments on an open d shell can be several times too narrow."]}, "run_times": {"this_property": ["HSE06 single point (16 atoms, 50 k-points, spin-polarised): 36 s on 16 vCPUs (AMD EPYC).", "HSE06 DFPT permittivity and Born charges with their ground state (16 atoms, 50 k-points, further k-points of its own for the field's response, spin-polarised): 3.3 min on 32 vCPUs (AMD EPYC).", "Together these used 1.9 vCPU-hours."]}}